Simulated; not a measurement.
{"formula": "CaPd7Bi2", "space_group": "I4/mmm", "property": "electric field gradients and quadrupole couplings", "method": {"name": "r²SCAN", "program": "our DFT code", "known_error": "In our tests on 74 crystals, 83 quadrupole couplings of various elements lay typically 10% from the measured ones, and within 25% four times in five, though small ones can be far off."}, "notes": ["The gradients are for atoms at rest. Vzz is the tensor's principal value of largest size. A coupling is the size of eQVzz/h, for the isotope's tabulated quadrupole moment Q (Stone, IAEA, INDC(NDS)-0833, 2021, and for Bi arXiv:2503.19488). A site's number counts its element's sites in the structure's order. The gradients are calculated with harder PAW data than usual, which can change the gradients at elements other than Bi by about a tenth.", "Spin–orbit coupling is left out, which can move the gradients at and beside Bi. In our tests it moved some heavy elements' by next to nothing, and Bi's in Bi₂Se₃ by over half."], "caution": "Some of these results are doubtful; see the notes after them.", "values": {"sites": {"Ca": {"Vzz_1e21_V_per_m2": -0.41, "asymmetry": 0.0, "isotope": "43Ca", "quadrupole_coupling_size_MHz": 0.403, "highest_NQR_line_MHz": 0.086}, "Pd1": {"Vzz_1e21_V_per_m2": -10.7, "asymmetry": 0.0, "isotope": "105Pd", "quadrupole_coupling_size_MHz": 170, "highest_NQR_line_MHz": 51.0}, "Pd2": {"Vzz_1e21_V_per_m2": 4.89, "asymmetry": 0.0, "isotope": "105Pd", "quadrupole_coupling_size_MHz": 78.1, "highest_NQR_line_MHz": 23.4}, "Pd3": {"Vzz_1e21_V_per_m2": 6.52, "asymmetry": 0.55, "isotope": "105Pd", "quadrupole_coupling_size_MHz": 104, "highest_NQR_line_MHz": 29.6}, "Bi": {"Vzz_1e21_V_per_m2": -22.4, "asymmetry": 0.0, "Vzz_axis": "along c", "isotope": "209Bi", "quadrupole_coupling_size_MHz": 229, "highest_NQR_line_MHz": 38.2}}}, "structure": {"cell": {"a": 4.044, "c": 23.543}, "sites": [["Ca", "2a", 0, 0, 0], ["Pd", "2b", 0, 0, 0.5], ["Pd", "4d", 0, 0.5, 0.25], ["Pd", "8g", 0, 0.5, 0.0891], ["Bi", "4e", 0, 0, 0.3321]], "relaxed_in": "r²SCAN", "starting_structure": "a calculated one from the Alexandria database"}, "ground_state": {"method": "r²SCAN", "program": "our DFT code", "energy_above_hull_meV_per_atom": 64, "magnetic_order": "none"}, "notes_on_the_results": {"notes": ["By Löwdin's projections, Bi's p orbital along the axis of Vzz holds 1.13 electrons, and the two across it 1.03 each on average. These counts move charge from anions to cations, so they compare only between sites with like neighbours, and to about 0.03 electron. In our tests an imbalance of under 0.2 electron followed the gradient poorly.", "The gradient at Pd1, Pd2 and Pd3 is what is left of large parts that cancel. In our repeats of gradients over 0.3 × 10²¹ V/m² that passed our other checks, our DFT code's and VASP's sizes differed by over a quarter at 3 of 36 sites of Pd and 12 of 55 of Pt.", "At Ca, Pd1, Pd2 and Pd3, a coarser mesh of k-points may change the gradient by up to a quarter, or by 0.04 × 10²¹ V/m² where it is small."]}, "run_times": {"this_property": ["Our DFT code, r²SCAN single point with electric field gradients, 2 runs (10 atoms, 800 eV cutoff): 27 s (1,024 k-points) and 64 s (2,048 k-points) on 16 vCPUs.", "Our DFT code, r²SCAN single point (10 atoms, 576 k-points): 25 s on 4 vCPUs (AMD EPYC).", "Together these used 26 vCPU-minutes."]}}